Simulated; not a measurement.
{"material": "amorphous In₆₁Si₂₅Ga₁₄ oxide", "family": "amorphous oxide semiconductors", "design": {"base": "In", "second": "Ga", "second_percent": 14, "third": "Si", "third_percent": 25, "fourth": null, "fourth_percent": 0}, "nominal_atomic_percent": {"Ga": 5.33, "In": 23.24, "O": 61.9, "Si": 9.52}, "method": "One cell of this glass, which learned potentials quenched from the melt and DFT then relaxed. One cell's values scatter about the glass's. Springs kept the hot anions from pairing. So fast a quench leaves more disorder than a real glass has, and the composition may really crystallise or unmix. VASP then calculated the cells in r²SCAN+rVV10 at one k-point, without spin. A cell counts as relaxed if no force is over 0.15 eV/Å. A learned potential proposes how the ions follow a strain or a field, and directions in which it slides are pinned. That can leave one cell's modulus a fifth too high. The moduli are Voigt's averages, an upper bound. Neighbours are counted within 1.32 times the cation's usual distance to its three nearest anions, and their means are over the cations. The mean bond length averages each kind of bond's median. The formation energy is from the elements' crystals and molecules, whose runs had their own cutoff and k-meshes, with no correction. The electrons' responses are plain r²SCAN's. ε∞ is from our DFT code, by perturbation theory on a 3×3×3 mesh, with the cells as VASP had relaxed them. The ions' part of κ is VASP's, with Born charges from a finite field at one k-point. The spectrum is VASP's, of independent electrons on a 3×3×3 mesh, with the empty bands raised by HSE06's shift. Tauc's line is fitted where α is 30,000 to 200,000 per cm, and no gap is given where it ends well below the cells' lowest transitions. The index is at 633 nm, from our DFT code's ε∞, with that spectrum's dispersion.", "check_against_measurements": {"summary": "Against measurements on dense films and bulk glasses of oxides and oxynitrides, this method's mean error, and its root-mean-square error in a change, were: density 1% low and 5% (45 cases); Young's modulus 18% low and 21% (29 cases); index 1% high and 3% (34 cases); dielectric constant κ 3% low and 37% (76 cases); Tauc gap 13% low and 23% (31 cases, and 1 with no value). Over amorphous materials of all sorts, they were 1% high and 2% for 50 bond lengths, and 1% high and 13% for 53 coordination numbers. No formation energy or thermal conductivity was compared. Those cases had ε∞ from VASP's finite field at one k-point, so the index and κ with our DFT code's ε∞ haven't been compared with measurements.", "properties": {"density": {"bar": "met", "least_change_taken_as_resolved": "12%"}, "Young's modulus": {"bar": "missed, with an error in a change of 21% (23% among films), against a bar of 11% and 64% for predicting no change", "least_change_taken_as_resolved": "26%"}, "refractive index": {"bar": "missed, with an error in a change of 4.1% among films, against a bar of 3.5% and 19% for predicting no change", "least_change_taken_as_resolved": "7%"}, "dielectric constant κ": {"bar": "missed, with an error in a change of 37% (45% among films), against a bar of 15% and 90% for predicting no change", "least_change_taken_as_resolved": "57%"}, "mean bond length": {"bar": "missed, with an error in a change of 2.7% among films, against a bar of 2% and 22% for predicting no change", "least_change_taken_as_resolved": "4%"}, "mean coordination number": {"bar": "missed, with an error in a change of 13% (15% among films), against a bar of 10% and 69% for predicting no change", "least_change_taken_as_resolved": "17%"}}}, "atoms_in_the_cell": {"Ga": 5, "In": 23, "O": 62, "Si": 10}, "density_g_per_cm3": 5.599, "youngs_modulus_gpa": 73.952, "mean_coordination": 5.105, "mean_bond_length_angstrom": 2.023, "formation_energy_ev_per_atom": -2.173, "static_dielectric_constant": 13.741, "refractive_index": 1.949, "bulk_modulus_gpa": 99.616, "shear_modulus_gpa": 26.867, "electronic_dielectric_constant": 3.674, "hse06_gap_between_levels_at_gamma_ev": 3.117, "failures": [], "structure_from_the_learned_potential": {"cubic_cell_side_angstrom": 10.833, "positions_angstrom": {"Ga": [[3.35, 5.359, 6.224], [9.181, 1.548, 8.8], [8.665, 0.692, 2.909], [7.721, 8.765, 5.497], [10.267, 9.812, 7.636]], "In": [[6.333, 5.335, 5.94], [4.474, 4.634, 9.495], [2.779, 10.082, 2.586], [5.443, 1.553, 1.242], [8.04, 3.969, 0.233], [3.227, 7.095, 0.338], [7.403, 6.546, 2.842], [2.735, 10.513, 7.209], [3.288, 2.103, 4.653], [1.137, 2.962, 7.078], [1.64, 8.085, 5.125], [10.017, 8.759, 3.086], [6.267, 9.544, 2.156], [0.521, 3.891, 10.012], [8.729, 9.26, 10.736], [1.446, 9.537, 10.28], [5.76, 2.145, 7.541], [3.114, 1.616, 9.886], [3.163, 4.128, 1.858], [8.697, 6.991, 7.86], [6.501, 2.998, 3.678], [5.16, 7.878, 7.755], [0.33, 0.496, 4.905]], "O": [[8.457, 7.808, 4.104], [5.842, 3.265, 5.762], [9.414, 2.685, 10.25], [4.077, 2.839, 0.373], [2.072, 4.848, 3.494], [6.772, 0.767, 2.779], [5.728, 1.16, 9.614], [9.962, 7.856, 1.011], [10.793, 2.556, 5.221], [4.504, 10.522, 1.514], [10.084, 5.553, 10.199], [1.7, 0.518, 0.705], [6.753, 3.143, 1.523], [2.721, 3.714, 5.943], [10.243, 1.155, 1.992], [4.432, 2.808, 3.095], [0.56, 5.806, 1.611], [7.76, 7.531, 9.637], [1.362, 2.268, 9.037], [4.659, 0.697, 6.561], [4.7, 5.724, 7.537], [6.84, 7.33, 6.509], [7.857, 2.496, 7.754], [9.332, 10.507, 4.372], [6.847, 5.024, 3.966], [2.215, 8.641, 1.099], [3.158, 8.103, 3.711], [1.62, 4.999, 8.409], [2.949, 10.491, 9.192], [1.218, 3.083, 1.128], [8.144, 0.072, 9.279], [6.444, 5.233, 10.299], [8.756, 4.126, 5.692], [3.97, 10.806, 4.29], [2.207, 6.764, 6.661], [4.063, 9.051, 6.3], [2.947, 5.127, 10.788], [8.559, 2.44, 3.77], [6.627, 9.807, 0.047], [6.681, 7.445, 1.129], [5.015, 7.29, 9.871], [10.415, 9.45, 9.468], [0.971, 9.521, 6.552], [6.439, 10.0, 5.18], [2.051, 7.57, 9.254], [8.709, 5.556, 1.485], [5.984, 9.678, 8.266], [4.168, 6.188, 2.133], [10.706, 7.021, 7.729], [10.268, 0.802, 7.53], [7.782, 5.112, 7.752], [4.103, 2.964, 8.419], [0.999, 9.643, 3.725], [10.232, 4.539, 3.575], [1.974, 1.19, 6.055], [1.777, 1.37, 3.16], [5.73, 7.902, 3.46], [0.35, 6.947, 3.951], [8.872, 8.887, 6.932], [8.492, 9.795, 1.943], [10.148, 3.697, 7.885], [4.426, 6.073, 4.877]], "Si": [[4.911, 10.285, 5.508], [0.65, 5.513, 3.224], [8.684, 3.847, 7.283], [9.623, 3.399, 4.517], [10.047, 6.244, 0.819], [6.518, 10.579, 9.467], [0.932, 1.582, 1.726], [1.353, 6.576, 8.134], [4.341, 7.021, 3.533], [6.506, 6.88, 10.473]]}}, "structure_relaxed_by_dft": {"cubic_cell_side_angstrom": 10.812, "positions_angstrom": {"Ga": [[3.351, 5.338, 6.22], [9.187, 1.565, 8.796], [8.631, 0.688, 2.923], [7.731, 8.766, 5.473], [10.255, 9.802, 7.619]], "In": [[6.336, 5.317, 5.923], [4.419, 4.609, 9.468], [2.766, 10.062, 2.579], [5.432, 1.553, 1.231], [8.014, 3.974, 0.215], [3.189, 7.06, 0.341], [7.404, 6.523, 2.826], [2.738, 10.49, 7.203], [3.289, 2.098, 4.649], [1.15, 2.943, 7.081], [1.644, 8.074, 5.117], [10.004, 8.747, 3.076], [6.239, 9.527, 2.165], [0.565, 3.913, 10.014], [8.689, 9.234, 10.718], [1.422, 9.506, 10.274], [5.744, 2.14, 7.528], [3.113, 1.591, 9.873], [3.147, 4.108, 1.86], [8.684, 6.984, 7.839], [6.482, 2.979, 3.667], [5.159, 7.854, 7.727], [0.316, 0.501, 4.914]], "O": [[8.459, 7.778, 4.088], [5.833, 3.248, 5.744], [9.421, 2.718, 10.246], [4.068, 2.847, 0.362], [2.071, 4.843, 3.504], [6.736, 0.769, 2.797], [5.705, 1.164, 9.594], [9.973, 7.872, 1.003], [10.779, 2.569, 5.216], [4.482, 10.51, 1.501], [10.147, 5.612, 10.137], [1.683, 0.507, 0.714], [6.765, 3.118, 1.516], [2.714, 3.698, 5.922], [10.213, 1.144, 2.003], [4.42, 2.803, 3.08], [0.579, 5.812, 1.612], [7.736, 7.505, 9.616], [1.353, 2.254, 9.047], [4.651, 0.697, 6.537], [4.711, 5.696, 7.529], [6.839, 7.315, 6.481], [7.838, 2.498, 7.755], [9.297, 10.471, 4.396], [6.849, 5.0, 3.946], [2.197, 8.614, 1.112], [3.147, 8.074, 3.69], [1.649, 4.978, 8.358], [2.938, 10.445, 9.188], [1.214, 3.082, 1.148], [8.129, 0.094, 9.293], [6.399, 5.213, 10.285], [8.741, 4.143, 5.694], [3.956, 10.782, 4.27], [2.238, 6.773, 6.652], [4.058, 9.025, 6.278], [2.873, 5.096, 10.759], [8.542, 2.431, 3.788], [6.591, 9.78, 0.047], [6.669, 7.428, 1.126], [4.979, 7.279, 9.853], [10.379, 9.427, 9.45], [0.975, 9.502, 6.543], [6.43, 9.983, 5.141], [2.012, 7.544, 9.244], [8.715, 5.565, 1.434], [5.985, 9.66, 8.234], [4.161, 6.156, 2.116], [10.688, 6.976, 7.629], [10.258, 0.818, 7.503], [7.766, 5.106, 7.764], [4.061, 2.935, 8.383], [0.994, 9.634, 3.726], [10.195, 4.543, 3.556], [1.972, 1.182, 6.05], [1.77, 1.372, 3.167], [5.723, 7.877, 3.455], [0.342, 6.939, 3.959], [8.846, 8.888, 6.934], [8.462, 9.777, 1.946], [10.14, 3.682, 7.877], [4.431, 6.046, 4.865]], "Si": [[4.904, 10.259, 5.485], [0.65, 5.509, 3.227], [8.671, 3.848, 7.286], [9.602, 3.408, 4.517], [10.062, 6.261, 0.793], [6.502, 10.561, 9.447], [0.924, 1.577, 1.737], [1.35, 6.558, 8.095], [4.336, 6.992, 3.521], [6.47, 6.862, 10.451]]}}, "run_times": ["r²SCAN response to a field in our DFT code, 4 runs (97 to 102 atoms): 26 to 33 s each on one H100."]}